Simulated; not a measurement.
{"title": "Co-reactant's ligand exchange, on β-Si₃N₄(0001) with 6.0 NH₂ and 6.0 NH per nm²: first AlCl₃ monomer binds at N–H and loses Cl as HCl; and in this step N₂H₄ replaces the grafted group's Cl with NHNH₂, releasing HCl", "sort": "co-reactant's ligand exchange", "process": "Steps of this sort occur in a co-reactant's half-cycle of atomic layer deposition. These molecules and this surface are one of many combinations that were calculated for comparison, and need not be a working process.", "equation": "N–AlCl₂* + N₂H₄ → N–AlCl(NHNH₂)* + HCl", "notation": "A star marks what is bound to the surface. The atoms before a grafted atom count the surface's hydrogens that its ligands have taken, and it may be bonded to more.", "surface": "β-Si₃N₄(0001) with 6.0 NH₂ and 6.0 NH per nm², carrying the product of N–H* + AlCl₃ → N–AlCl₂* + HCl. Its Al atom is bonded to one N and two NH₂ of the face's own", "molecules": ["AlCl₃, aluminium trichloride", "N₂H₄, hydrazine", "HCl, hydrogen chloride"], "series": [{"series": "on several surfaces: first AlCl₃ monomer binds at X–H and loses Cl as HCl; and in this step N₂H₄ replaces the grafted group's Cl with NHNH₂, releasing HCl", "what_changes": "the surface", "here": "β-Si₃N₄(0001) with 6.0 NH₂ and 6.0 NH per nm²"}, {"series": "on β-Si₃N₄(0001) with 6.0 NH₂ and 6.0 NH per nm²: first MCl₃ binds at N–H and loses Cl as HCl; and in this step N₂H₄ replaces the grafted group's Cl with NHNH₂, releasing HCl", "what_changes": "the central atom M", "here": "Al"}, {"series": "on β-Si₃N₄(0001) with 6.0 NH₂ and 6.0 NH per nm²: first AlL₃ binds at N–H and loses L as HL; and in this step N₂H₄ replaces the grafted group's L with NHNH₂, releasing HL", "what_changes": "the ligand L", "here": "Cl"}, {"series": "on β-Si₃N₄(0001) with 6.0 NH₂ and 6.0 NH per nm²: first AlCl₃ monomer binds at N–H and loses Cl as HCl; and in this step HY replaces the grafted group's Cl with Y, releasing HCl", "what_changes": "the molecule HY", "here": "N₂H₄"}], "method": {"slab": "The slab was cut from the bulk crystal, with five atomic planes. Its lowest layers are held at the bulk's places, and their cut bonds are capped with H. Its top was annealed with the learned potential PET-MAD-S 1.6, and r²SCAN+rVV10 then chose among several forms. The cell has r²SCAN+rVV10's own lattice constants. The crystal's own narrow channels run straight through the slab, to its held back. For this record DFT relaxed all but the 60 held atoms of the slab's 161 (AlSi₄₅N₆₉H₄₄Cl₂), in a periodic cell of 13.16 by 13.16 Å at 120° (1.50 nm²) that is 25 Å high. Any DFT that went into making the slab beforehand, as for its lattice constants, was done in our DFT code, another plane-wave PAW code.", "dft": "Plane-wave PAW DFT in VASP 6.6.1, with a cutoff of 500 eV, the Γ point alone, Gaussian smearing of 0.01 eV and a dipole correction. Each gas is one molecule in a box, at the same cutoff. The PAW datasets are VASP's Al, Cl_h, H_GW, N_GW_new and Si, whose projectors are applied in real space on slabs. Structures were converged on r²SCAN+rVV10's own forces, to 0.03 eV/Å unless a doubt says otherwise, by our optimiser, in which a learned potential only chooses the next point. Each energy is then a single point from a fresh start, with its total moment held at a whole number. Where a closed shell on a slab had orbitals that polarise easily, or a narrow gap, a start with opposed moments was tried too, and a triplet if that won, if the gap was narrow or, in r²SCAN+rVV10, if one atom had filled and empty levels close together. A molecule with a small gap was tried at other total moments. Other methods began from r²SCAN+rVV10's moments, and on a slab kept an open shell's total. The lowest state is given, and that search can miss a lower one. The values in HSE06-D3(BJ), rev-vdW-DF2 and RPBE are such single points on r²SCAN+rVV10's structures, and not those methods' own minima or saddles. RPBE has no dispersion term, so can put a state that dispersion binds, as it does a large adsorbed molecule, far too high. Short launches in RPBE start each run, seed its spins, and print the charges of r²SCAN+rVV10's orbitals, which they then hold still. Their energies and forces, of which VASP can warn, aren't used.", "search": "Paths were searched with the potential PET-MAD (PET-MAD-S 1.6, learned from r²SCAN without spin), with D3(BJ) added. From 8 choices of reacting atoms it relaxed 224 poses with the bonds half made, tried to climb from 40 of them to saddles, and drove the bonds from 20 other starts, and found 23 paths, repeats included. The choices were of these sorts: at the grafted Al, with the molecule's hydrogen going straight to the Cl; at the grafted Al, with the proton brought to an NH₂ bonded to one Si; at the grafted Al, with the proton brought to an NH bonded to two Si. A second learned potential made 179 further searches for saddles and relaxed 200 poses of the adsorbed gas. The path that is given began as the second potential's proposal. 10 of the lowest paths were then tried in DFT. The record gives one that runs downhill from the gas if there is one, and otherwise the lowest, preferring those without side reactions. Each saddle has a negative curvature in DFT, and was followed down on both sides. A lower path, or another reaction altogether, may exist. Any barrier between the gas and the path's start wasn't searched for in DFT.", "zero_point_terms": "They are harmonic, from the vibrations of 20 atoms at and around the reacting bonds, with all the others held. Each is for r²SCAN+rVV10's own states, and needn't suit a method whose value is between others. DFT's are from central differences of 0.03 Å, which soften the turning of an X–H, so that a free H₂'s or HF's reads up to about 200i cm⁻¹. "}, "known_errors": ["This sort of step missed our check against measurements. Against 4 measured apparent activation energies, of silanes with silica's OH and of water with Al–CH₃, with zero-point terms added, r²SCAN+rVV10 was off by 0.27 eV on average (31% of their mean size), and too low in 2. On the same structures the error was 0.26 eV (30%) in HSE06-D3(BJ), 0.28 eV (33%) in rev-vdW-DF2, 0.48 eV (56%) in RPBE. Of 5 differences over 0.3 eV between those cases, r²SCAN+rVV10 had the right sign in 3, and was off by 0.45 eV (55%) on average. One reference was measured in supercritical CO₂, and one is our slope through two measured rates. No barrier of a metal precursor, or on a nitride, was checked. As a rough test of energies, one molecule's ligand exchanges in r²SCAN+rVV10 released this share of a whole cycle's measured heat, which includes the film's condensation: 72% for Al₂O₃. These checks, and any counts of repeated searches, are from calculations in our DFT code, another code. On our DFT code's structures for 81 cases, VASP's barriers and energies differed from that code's by a mean 0.016 eV in r²SCAN+rVV10 (1.4% of their mean size), by 0.009 eV or less in HSE06-D3(BJ) and RPBE (under 1%), and by 0.031 eV in rev-vdW-DF2 (3%). In the 38 quickest of 64 cases that were repeated whole, r²SCAN+rVV10's values differed by a median 0.013 eV (1%). But three of those searches ended with another path or site, and had values up to fourfold, or 1.5 eV, apart.", "In 97 random steps of this kind, searched with one potential, a second search with twice the tries found a path more than 0.1 eV lower, or one with no barrier, in 16, where barriers averaged 0.9 eV. Three slower ones hadn't ended, and neither search can find a mechanism that wasn't among its routes.", "In our DFT code, a finer k-mesh moved barriers and reaction energies by under 0.01 eV on average (under 1%), and by 0.17 eV at most.", "Energies are electronic ones, extrapolated to no smearing, with no zero-point, thermal or entropy terms and no spin–orbit coupling. They hold for this slab and coverage, and the slab's size wasn't varied for this case."], "doubts": ["Some of these results are doubtful; see the notes after them."], "reacting_bonds": {"site_and_mechanism": "at the grafted Al, with the proton brought to an NH₂ bonded to one Si (as the search began, since a pair that it drew together doesn't meet on the path)", "bonds_to_form": ["Al159–N162"], "bonds_to_break": ["N162–H164", "Al159–Cl160"], "pairs_that_the_search_drew_together": ["H164–Cl160", "H164–N133"]}, "outcome": "Three saddles were found on the path. The path's largest rise is from intermediate 2 to the products apart.", "values": [{"quantity": "barrier", "definition": "The energy of saddle 1 less that of the adsorbed complex. It's the path's largest rise from a minimum to a later saddle. The path itself starts 0.23 eV above the latter, and no barrier between those two was calculated.", "eV": {"r²SCAN+rVV10": 0.64, "HSE06-D3(BJ)": 0.68, "rev-vdW-DF2": 0.69, "RPBE": 0.88}, "agreement": "The slab's 3 methods with dispersion span 0.05 eV, or 8% of r²SCAN+rVV10's value.", "zero_point_term_to_add_eV": {"r²SCAN+rVV10": 0.0}}, {"quantity": "saddle's energy from the gas", "definition": "The energy of saddle 1 less that of the reactants apart. It's negative where the saddle lies below the gas's level.", "eV": {"r²SCAN+rVV10": -0.02, "HSE06-D3(BJ)": 0.04, "rev-vdW-DF2": 0.06, "RPBE": 0.7}, "agreement": "The slab's 3 methods with dispersion lie on both sides of zero, and span 0.08 eV.", "zero_point_term_to_add_eV": {"r²SCAN+rVV10": 0.05}}, {"quantity": "reverse barrier, out of an earlier well", "definition": "The energy of saddle 1 less that of intermediate 2. It's the largest such rise on the way back from the path's end. Intermediate 2 comes before the step's own change is complete, and from the path's end back to it the largest rise is only 0.01 eV in r²SCAN+rVV10.", "eV": {"r²SCAN+rVV10": 0.76, "HSE06-D3(BJ)": 0.77, "rev-vdW-DF2": 0.8, "RPBE": 0.87}, "agreement": "The slab's 3 methods with dispersion span 0.04 eV, or 5% of r²SCAN+rVV10's value.", "zero_point_term_to_add_eV": {"r²SCAN+rVV10": -0.02}}, {"quantity": "largest rise", "definition": "Each method's own largest rise from one state to a later one, between the reactants and the products, among the states that it calculated. In r²SCAN+rVV10 it's from intermediate 2 to the products apart.", "eV": {"r²SCAN+rVV10": 1.9, "HSE06-D3(BJ)": 1.9, "rev-vdW-DF2": 1.79, "RPBE": 1.35}, "agreement": "The slab's 3 methods with dispersion span 0.11 eV, or 6% of r²SCAN+rVV10's value.", "zero_point_term_to_add_eV": {"r²SCAN+rVV10": -0.21}}, {"quantity": "adsorption energy", "definition": "The energy of the adsorbed complex less that of the reactants apart. It's negative where the gas binds, before it reacts. Only places near the reacting sites were searched.", "eV": {"r²SCAN+rVV10": -0.66, "HSE06-D3(BJ)": -0.64, "rev-vdW-DF2": -0.63, "RPBE": -0.18}, "agreement": "The slab's 3 methods with dispersion agree on the sign, and span 0.03 eV, or 5% of r²SCAN+rVV10's value. RPBE, without dispersion, has the same sign as r²SCAN+rVV10.", "zero_point_term_to_add_eV": {"r²SCAN+rVV10": 0.06}}, {"quantity": "reaction energy", "definition": "The energy of the products apart less that of the reactants apart. It's negative where the step releases energy. The surface after was relaxed from this path's end, and may not be in its lowest form.", "eV": {"r²SCAN+rVV10": 1.12, "HSE06-D3(BJ)": 1.16, "rev-vdW-DF2": 1.06, "RPBE": 1.18}, "agreement": "The slab's 3 methods with dispersion agree on the sign, and span 0.10 eV, or 9% of r²SCAN+rVV10's value. RPBE, without dispersion, has the same sign as r²SCAN+rVV10.", "zero_point_term_to_add_eV": {"r²SCAN+rVV10": -0.13}}, {"quantity": "reaction energy to the lowest product found", "definition": "The same equation's energy, to the lowest product of a separate search over sites and conformers, which a learned potential proposed and DFT relaxed. No path to that product was calculated. This case's series take this value. Its route or site, before it relaxed: at the grafted Al, with the molecule's hydrogen going straight to the Cl. In it Al159 is bonded to N97, N162, N143, N151 and Cl160; N162 is bonded to H165, N163 and Al159.", "eV": {"r²SCAN+rVV10": 0.58, "HSE06-D3(BJ)": 0.67, "rev-vdW-DF2": 0.56, "RPBE": 0.81}, "agreement": "The slab's 3 methods with dispersion agree on the sign, and span 0.11 eV, or 19% of r²SCAN+rVV10's value. RPBE, without dispersion, has the same sign as r²SCAN+rVV10."}, {"quantity": "reaction energy before anything leaves", "definition": "The energy of the path's end less that of the reactants apart. At the path's end the acid is a salt, with its proton on N133, 3.3 Å from the halide.", "eV": {"r²SCAN+rVV10": -0.22, "HSE06-D3(BJ)": -0.19, "rev-vdW-DF2": -0.19, "RPBE": 0.45}, "agreement": "The slab's 3 methods with dispersion agree on the sign, and span 0.03 eV, or 14% of r²SCAN+rVV10's value. RPBE, without dispersion, has the opposite sign to r²SCAN+rVV10.", "zero_point_term_to_add_eV": {"r²SCAN+rVV10": 0.01}}, {"quantity": "desorption energy of what leaves", "definition": "The energy of the products apart less that of the path's end. It includes the surface's relaxation afterwards, and no barrier to it was searched for. At the path's end the acid is a salt, with its proton on N133, 3.3 Å from the halide.", "eV": {"HSE06-D3(BJ)": 1.35, "rev-vdW-DF2": 1.25, "RPBE": 0.73}, "zero_point_term_to_add_eV": {"r²SCAN+rVV10": -0.15}}], "rate_constants": {"about": "log₁₀ of rates in s⁻¹ over one saddle at one site, by harmonic transition-state theory. Each takes its method's energies, and r²SCAN+rVV10's quantum vibrations of the atoms that the zero-point terms cover, with those under 50 cm⁻¹ raised to that. The spread is that of the methods with dispersion. It isn't the whole error, since tunnelling, other paths, anharmonic motion and the other atoms' entropy are left out. None is given where a barrier is too low for the theory, or from a molecule that the method binds by under 3kT. They haven't been checked against measurements, and aren't rates of growth or etching.", "tables": [{"of": "From the gas over saddle 1. It's for a free site and an ideal gas at 1 Torr, and holds while adsorbed molecules mostly desorb again. None is given where they would mostly fill the site. The products lie above this saddle, so the whole step can be far slower.", "rates": [{"celsius": 100, "log10_per_second": {"r²SCAN+rVV10": 0.8, "HSE06-D3(BJ)": 0.0, "rev-vdW-DF2": -0.3, "RPBE": -9.0}, "spread_in_decades": 1.1}, {"celsius": 200, "log10_per_second": {"r²SCAN+rVV10": 0.9, "HSE06-D3(BJ)": 0.3, "rev-vdW-DF2": 0.0, "RPBE": -6.8}, "spread_in_decades": 0.9}, {"celsius": 300, "log10_per_second": {"r²SCAN+rVV10": 1.0, "HSE06-D3(BJ)": 0.5, "rev-vdW-DF2": 0.3, "RPBE": -5.3}, "spread_in_decades": 0.7}, {"celsius": 400, "log10_per_second": {"r²SCAN+rVV10": 1.1, "HSE06-D3(BJ)": 0.7, "rev-vdW-DF2": 0.5, "RPBE": -4.3}, "spread_in_decades": 0.6}]}, {"of": "From the adsorbed complex over saddle 1. The molecule can desorb instead, so this doesn't rank gases by how readily they react. The products lie above this saddle, so the whole step can be far slower.", "rates": [{"celsius": 100, "log10_per_second": {"r²SCAN+rVV10": 3.5, "HSE06-D3(BJ)": 2.9, "rev-vdW-DF2": 2.7, "RPBE": 0.2}, "spread_in_decades": 0.8}, {"celsius": 200, "log10_per_second": {"r²SCAN+rVV10": 5.3, "HSE06-D3(BJ)": 4.8, "rev-vdW-DF2": 4.7, "RPBE": null}, "spread_in_decades": 0.6}, {"celsius": 300, "log10_per_second": {"r²SCAN+rVV10": 6.4, "HSE06-D3(BJ)": 6.1, "rev-vdW-DF2": 5.9, "RPBE": null}, "spread_in_decades": 0.5}, {"celsius": 400, "log10_per_second": {"r²SCAN+rVV10": 7.3, "HSE06-D3(BJ)": 6.9, "rev-vdW-DF2": 6.8, "RPBE": null}, "spread_in_decades": 0.5}]}, {"of": "Backwards from intermediate 2 over saddle 1.", "rates": [{"celsius": 100, "log10_per_second": {"r²SCAN+rVV10": 2.6, "HSE06-D3(BJ)": 2.5, "rev-vdW-DF2": 2.1, "RPBE": 1.1}, "spread_in_decades": 0.5}, {"celsius": 200, "log10_per_second": {"r²SCAN+rVV10": 4.8, "HSE06-D3(BJ)": 4.7, "rev-vdW-DF2": 4.4, "RPBE": 3.6}, "spread_in_decades": 0.4}, {"celsius": 300, "log10_per_second": {"r²SCAN+rVV10": 6.2, "HSE06-D3(BJ)": 6.1, "rev-vdW-DF2": 5.9, "RPBE": 5.3}, "spread_in_decades": 0.3}, {"celsius": 400, "log10_per_second": {"r²SCAN+rVV10": 7.3, "HSE06-D3(BJ)": 7.2, "rev-vdW-DF2": 7.0, "RPBE": 6.4}, "spread_in_decades": 0.3}]}]}, "notes": ["Where two minima follow each other on the path, the saddle between them wasn't located. They can differ in conformation or in bonding.", "HSE06-D3(BJ)'s exact exchange is on VASP's coarser grid (PRECFOCK = Fast). "], "states": {"about": "All of these are r²SCAN+rVV10's, unless a key names another method. An atom's number is its place in the cell, and a bonded neighbour is any atom within about 1.3 times the sum of the covalent radii, which at a saddle can be a mere contact. Energies count from the surface before the step, with any arriving gas far away. An imaginary wavenumber is from DFT's curvature along a direction that the optimiser's model gave, so its size is roughly a lower limit. Stiff vibrations are the harmonic ones above 1300 cm⁻¹, of the atoms around the reacting bonds alone. A slab's gap and edges are those of the whole thin slab at its k-points, surface states and underside included, so they aren't the material's own. Where a molecule has no bound empty level, its LUMO is a state of its box. The dipole is the whole cell's, and is positive where its positive end is on top. Bader's charges are from VASP's smooth valence density, in basins that critic2 found, and in tests lay up to 0.23 e from those of our DFT code (about 6% of Si's, and 10% of H's). ", "in_order": [{"state": "the surface before the step", "is": "a minimum", "lengths_Å": {"Al159–Cl160": 2.2}, "bonded_neighbours_Å": {"N133": "H136 1.01, H139 1.01, Si86 1.72", "Al159": "N97 1.85, N143 2.15, N151 2.17, Cl161 2.19, Cl160 2.20", "Cl160": "Al159 2.20"}, "bader_charges_e": {"N133": -1.69, "Al159": 2.42, "Cl160": -0.83}, "gap_eV": {"r²SCAN+rVV10": 4.1, "HSE06-D3(BJ)": 4.66}, "band_edges_from_the_vacuum_eV": {"r²SCAN+rVV10": {"highest_filled": -5.13, "lowest_empty": -1.03}, "HSE06-D3(BJ)": {"highest_filled": -5.73, "lowest_empty": -1.07}}, "dipole_e_Å": 0.01}, {"state": "the arriving gas", "is": "a molecule of N₂H₄", "lengths_Å": {"N162–H164": 1.02}, "stiff_vibrations_per_cm": [1328, 1666, 1680, 3418, 3430, 3524, 3530], "bonded_neighbours_Å": {"N162": "H165 1.01, H164 1.02, N163 1.43", "H164": "N162 1.02"}, "bader_charges_e": {"N162": -0.81, "H164": 0.4}, "homo_lumo_gap_eV": {"r²SCAN+rVV10": 5.76, "HSE06-D3(BJ)": 6.31}}, {"state": "the adsorbed complex", "is": "a minimum off the path, the lowest that was found with the gas whole, which may lie at another site", "energy_eV": -0.66, "lengths_Å": {"N162–H164": 1.02, "N162–H154": 2.04, "N163–H146": 2.11}, "bonded_neighbours_Å": {"H146": "N142 1.02", "H154": "N151 1.04", "N162": "H165 1.02, H164 1.02, N163 1.44", "N163": "H167 1.02, H166 1.02, N162 1.44", "H164": "N162 1.02"}, "bader_charges_e": {"H146": 0.47, "H154": 0.49, "N162": -0.84, "N163": -0.84, "H164": 0.41, "sum over the atoms from the gas": 0.03}, "gap_eV": {"r²SCAN+rVV10": 3.92, "HSE06-D3(BJ)": 4.45}, "dipole_e_Å": 0.42}, {"state": "the path's start", "is": "a minimum", "energy_eV": -0.43, "lengths_Å": {"Al159–N162": 4.68, "N162–H164": 1.02, "Al159–Cl160": 2.21, "H164–Cl160": 3.91, "H164–N133": 3.92}}, {"state": "saddle 1", "is": "a saddle", "energy_eV": -0.02, "lengths_Å": {"Al159–N162": 2.88, "N162–H164": 1.02, "Al159–Cl160": 2.22, "H164–Cl160": 2.62, "H164–N133": 2.75}, "angles_deg": {"H164–N162–Al159": 105, "Cl160–Al159–N162": 69}, "bonded_neighbours_Å": {"N133": "H136 1.01, H139 1.01, Si86 1.73", "Al159": "N97 1.83, N143 1.96, Cl161 2.22, Cl160 2.22", "Cl160": "Al159 2.22", "N162": "H164 1.02, H165 1.03, N163 1.44", "H164": "N162 1.02"}, "bader_charges_e": {"N133": -1.67, "Al159": 2.41, "Cl160": -0.82, "N162": -0.88, "H164": 0.41}, "gap_eV": {"r²SCAN+rVV10": 3.91, "HSE06-D3(BJ)": 4.46}, "dipole_e_Å": 0.38, "other_bonds_since_the_reactants": "N151–Al159 parted"}, {"state": "intermediate 1", "is": "a minimum", "energy_eV": -0.28, "lengths_Å": {"Al159–N162": 2.1, "N162–H164": 1.02, "Al159–Cl160": 2.3, "H164–Cl160": 2.51, "H164–N133": 2.33}, "other_bonds_since_the_reactants": "N151–Al159 parted"}, {"state": "saddle 2", "is": "a saddle", "energy_eV": -0.08, "lengths_Å": {"Al159–N162": 2.01, "N162–H164": 1.03, "Al159–Cl160": 3.0, "H164–Cl160": 2.19, "H164–N133": 2.49}, "angles_deg": {"H164–N162–Al159": 105, "Cl160–Al159–N162": 68}, "bonded_neighbours_Å": {"N133": "H136 1.01, H139 1.02, Si86 1.72", "Al159": "N97 1.83, N143 1.96, N162 2.01, Cl161 2.19", "Cl160": "none", "N162": "H164 1.03, H165 1.03, N163 1.45, Al159 2.01", "H164": "N162 1.03"}, "bader_charges_e": {"N133": -1.73, "Al159": 2.41, "Cl160": -0.8, "N162": -1.05, "H164": 0.49}, "gap_eV": {"r²SCAN+rVV10": 3.97, "HSE06-D3(BJ)": 4.55}, "dipole_e_Å": 0.1, "other_bonds_since_the_reactants": "N151–Al159 parted"}, {"state": "intermediate 2", "is": "a minimum", "energy_eV": -0.78, "lengths_Å": {"Al159–N162": 1.96, "N162–H164": 1.05, "Al159–Cl160": 4.05, "H164–Cl160": 2.01, "H164–N133": 2.97}, "bonded_neighbours_Å": {"N133": "H136 1.01, H139 1.01, Si86 1.73", "Al159": "N97 1.84, N162 1.96, N151 2.12, N143 2.13, Cl161 2.22", "Cl160": "none", "N162": "H165 1.03, H164 1.05, N163 1.45, Al159 1.96", "H164": "N162 1.05"}, "bader_charges_e": {"N133": -1.69, "Al159": 2.43, "Cl160": -0.79, "N162": -1.1, "H164": 0.5}, "gap_eV": {"r²SCAN+rVV10": 4.12, "HSE06-D3(BJ)": 4.71}, "dipole_e_Å": -0.15}, {"state": "intermediate 3", "is": "a minimum", "energy_eV": -0.33, "lengths_Å": {"Al159–N162": 1.97, "N162–H164": 1.08, "Al159–Cl160": 5.34, "H164–Cl160": 3.4, "H164–N133": 1.64}}, {"state": "saddle 3", "is": "a saddle", "energy_eV": -0.21, "lengths_Å": {"Al159–N162": 1.9, "N162–H164": 1.39, "Al159–Cl160": 5.38, "H164–Cl160": 3.33, "H164–N133": 1.2}, "angles_deg": {"H164–N162–Al159": 97, "Cl160–Al159–N162": 39}, "imaginary_wavenumber_per_cm": 331, "bonded_neighbours_Å": {"N133": "H136 1.02, H139 1.05, H164 1.20, Si86 1.77", "Al159": "N97 1.86, N162 1.90, N143 2.15, N151 2.17, Cl161 2.20", "Cl160": "none", "N162": "H165 1.02, N163 1.44, Al159 1.90", "H164": "N133 1.20"}, "bader_charges_e": {"N133": -1.68, "Al159": 2.43, "Cl160": -0.79, "N162": -1.09, "H164": 0.51}, "gap_eV": {"r²SCAN+rVV10": 4.25, "HSE06-D3(BJ)": 4.87}, "dipole_e_Å": -0.51}, {"state": "the path's end", "is": "a minimum", "energy_eV": -0.22, "lengths_Å": {"Al159–N162": 1.88, "N162–H164": 1.55, "Al159–Cl160": 5.37, "H164–Cl160": 3.29, "H164–N133": 1.12}, "bonded_neighbours_Å": {"N133": "H136 1.03, H139 1.05, H164 1.12, Si86 1.79", "Al159": "N97 1.86, N162 1.88, N143 2.15, N151 2.17, Cl161 2.20", "Cl160": "none", "N162": "H165 1.02, N163 1.44, Al159 1.88", "H164": "N133 1.12"}, "bader_charges_e": {"N133": -1.68, "Al159": 2.42, "Cl160": -0.79, "N162": -1.12, "H164": 0.52}, "gap_eV": {"r²SCAN+rVV10": 4.3, "HSE06-D3(BJ)": 4.93}, "dipole_e_Å": -0.55}, {"state": "the surface after the step", "is": "a minimum", "lengths_Å": {"Al159–N162": 1.85}, "bonded_neighbours_Å": {"N133": "H136 1.01, H139 1.02, Si86 1.72", "Al159": "N97 1.85, N162 1.85, N151 2.17, N143 2.20, Cl161 2.22", "N162": "H165 1.01, N163 1.44, Al159 1.85"}, "bader_charges_e": {"N133": -1.72, "Al159": 2.42, "N162": -1.13}, "gap_eV": {"r²SCAN+rVV10": 3.94, "HSE06-D3(BJ)": 4.5}, "band_edges_from_the_vacuum_eV": {"r²SCAN+rVV10": {"highest_filled": -4.99, "lowest_empty": -1.05}, "HSE06-D3(BJ)": {"highest_filled": -5.62, "lowest_empty": -1.12}}, "dipole_e_Å": 0.11}, {"state": "the leaving gas", "is": "a molecule of HCl", "lengths_Å": {"H164–Cl160": 1.28}, "stiff_vibrations_per_cm": [2974], "bonded_neighbours_Å": {"Cl160": "H164 1.28", "H164": "Cl160 1.28"}, "bader_charges_e": {"Cl160": -0.3, "H164": 0.3}, "homo_lumo_gap_eV": {"r²SCAN+rVV10": 7.8, "HSE06-D3(BJ)": 8.31}}]}, "structures": {"about": "Positions in Å of the reacting groups and the atoms that hold them, with the vacuum along +z. The slab is periodic in its plane, so two bonded atoms may be printed a cell apart. The minima and saddles are r²SCAN+rVV10's.", "the path's start": "Si86 1.57 9.76 12.99; N97 -0.13 10.00 12.97; N133 2.26 8.96 14.35; H136 1.88 8.07 14.65; H139 2.26 9.55 15.16; N143 -2.00 8.70 14.48; N151 0.08 12.48 14.39; Al159 -0.86 10.51 14.58; Cl160 0.26 10.16 16.46; Cl161 -2.58 11.47 15.57; N162 1.23 6.84 16.58; N163 -0.19 6.99 16.74; H164 1.69 6.67 17.47; H165 1.37 6.03 15.98; H166 -0.33 7.96 17.03; H167 -0.55 6.39 17.47", "saddle 1": "Si86 1.55 9.80 13.01; N97 -0.16 9.94 13.06; N133 2.28 8.97 14.34; H136 2.01 8.01 14.43; H139 2.17 9.46 15.22; N143 -2.22 8.55 14.56; N151 0.21 12.79 14.45; Al159 -0.89 9.98 14.74; Cl160 0.35 10.38 16.55; Cl161 -2.48 11.34 15.46; N162 0.13 7.54 15.90; N163 -0.97 7.17 16.76; H164 0.93 7.83 16.45; H165 0.37 6.69 15.37; H166 -1.17 7.98 17.34; H167 -0.71 6.41 17.39", "saddle 2": "Si86 1.55 9.79 13.00; N97 -0.17 9.90 13.07; N133 2.26 8.98 14.34; H136 2.16 7.98 14.45; H139 2.32 9.51 15.21; N143 -2.36 8.60 14.46; N151 0.21 12.83 14.44; Al159 -0.82 9.78 14.77; Cl160 1.23 10.80 16.70; Cl161 -2.08 11.11 15.96; N162 -0.07 8.30 15.90; N163 -1.03 7.90 16.91; H164 0.78 8.70 16.33; H165 0.16 7.46 15.35; H166 -1.25 8.76 17.43; H167 -0.55 7.29 17.57", "saddle 3": "Si86 1.54 9.80 12.95; N97 -0.14 10.00 12.96; N133 1.96 8.89 14.41; H136 1.92 7.88 14.22; H139 2.84 9.14 14.91; N143 -2.08 8.75 14.44; N151 0.13 12.44 14.43; Al159 -0.87 10.52 14.58; Cl160 4.19 9.89 16.26; Cl161 -2.46 11.53 15.72; N162 0.14 9.78 16.00; N163 0.82 10.55 17.00; H164 1.12 9.18 15.22; H165 -0.38 9.07 16.52; H166 0.42 11.48 17.08; H167 1.82 10.60 16.78", "the path's end": "Si86 1.54 9.81 12.94; N97 -0.14 10.00 12.96; N133 1.97 8.87 14.40; H136 1.94 7.87 14.17; H139 2.85 9.12 14.90; N143 -2.08 8.74 14.45; N151 0.14 12.43 14.44; Al159 -0.87 10.52 14.59; Cl160 4.20 9.85 16.23; Cl161 -2.49 11.54 15.68; N162 0.09 9.78 16.03; N163 0.82 10.54 17.01; H164 1.18 9.10 15.15; H165 -0.46 9.11 16.57; H166 0.45 11.48 17.09; H167 1.82 10.56 16.77"}, "notes_on_the_results": {"doubts": ["Intermediate 3 lies 0.46 eV above intermediate 2. No path up to it was converged, so a higher saddle may lie there.", "This path's product lies 0.5 eV above the lowest that was found in r²SCAN+rVV10, so the rise to it is this path's alone, and the step's may be far lower."]}, "run_times": ["search for the lowest product with the learned potential PET-MAD and D3(BJ), 2 runs (163 to 167 atoms): 682 to 980 s each on 16 vCPUs (AMD EPYC).", "first guesses at the step's saddles with the learned potential PET-MAD and D3(BJ), 2 runs (163 to 167 atoms): 960 to 1,194 s each on 16 vCPUs (AMD EPYC).", "relaxations with a learned potential, and not DFT, 3 runs (161 to 167 atoms): 25 to 79 s each on one shared H100.", "checks of the proposed structures with the learned potential PET-MAD and D3(BJ), 3 runs (163 to 167 atoms): 52 to 506 s each on 8 vCPUs (AMD EPYC).", "r²SCAN+rVV10 relaxation in VASP, with the learned potential PET-MAD choosing the steps, 15 runs (159 to 167 atoms): 288 to 1,387 s each on 32 vCPUs (AMD EPYC, Intel Xeon).", "r²SCAN+rVV10 single point in VASP, after a rough start in RPBE, 23 runs (159 to 167 atoms): 250 to 509 s each on 32 vCPUs (AMD EPYC, Intel Xeon).", "r²SCAN+rVV10 relaxation of a molecule in VASP, with the learned potential PET-MAD choosing the steps, 3 runs (2 to 6 atoms): 63 to 188 s each on 8 vCPUs (AMD EPYC, Intel Xeon).", "r²SCAN+rVV10 single point of a molecule in VASP, after a rough start in RPBE, 3 runs (2 to 6 atoms): 79 to 118 s each on 8 vCPUs (AMD EPYC, Intel Xeon).", "search for the step's paths with the learned potential PET-MAD and D3(BJ) (167 atoms): 16,690 s on 16 vCPUs (AMD EPYC).", "searches for saddles and their ends with a learned potential, and not DFT, 3 runs (167 atoms): 43 to 469 s each on one shared H100.", "turning groups about their bonds, with no energies: 4 s on 4 vCPUs (AMD EPYC).", "r²SCAN+rVV10 search for saddles and their ends in VASP, with the learned potential PET-MAD choosing the steps (167 atoms): 15,833 s on 32 vCPUs (AMD EPYC).", "rev-vdW-DF2 single point in VASP, after a rough start in RPBE, 9 runs (161 to 167 atoms): 183 to 286 s each on 16 vCPUs (AMD EPYC, Intel Xeon).", "RPBE single point in VASP, after a rough start in RPBE, 9 runs (161 to 167 atoms): 165 to 257 s each on 16 vCPUs (AMD EPYC, Intel Xeon).", "HSE06-D3(BJ) single point in VASP, after a rough start in RPBE, 9 runs (161 to 167 atoms): 570 to 1,083 s each on 32 vCPUs (AMD EPYC, Intel Xeon).", "rev-vdW-DF2 single point of a molecule in VASP, after a rough start in RPBE, 2 runs (2 to 6 atoms): 30 to 43 s each on 8 vCPUs (AMD EPYC).", "RPBE single point of a molecule in VASP, after a rough start in RPBE, 2 runs (2 to 6 atoms): 13 to 24 s each on 8 vCPUs (AMD EPYC, Intel Xeon).", "HSE06-D3(BJ) single point of a molecule in VASP, after a rough start in RPBE, 2 runs (2 to 6 atoms): 16 to 35 s each on 8 vCPUs (AMD EPYC, Intel Xeon).", "r²SCAN+rVV10 force constants by finite differences in VASP, 8 runs (161 to 167 atoms): 7,975 to 12,905 s each on 32 vCPUs (AMD EPYC, Intel Xeon).", "r²SCAN+rVV10 force constants by finite differences in VASP, 2 runs (2 to 6 atoms): 258 to 969 s each on 8 vCPUs (AMD EPYC)."]}